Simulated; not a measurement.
{"series": "Core levels after adsorption of AlCl3 on bare HfO₂", "what_changes": "its form and face", "about": "These values are gathered from the members' own records, and the series may have further members that aren't given here. A pair of members is compared in the methods that have both. The methods disagree on it if two put it in opposite orders, each by more than any stated margin, and it's otherwise too close to tell if one is within that margin. Signs are counted likewise. A percentage is null where the mean size is within the margin. Agreement between methods doesn't show that they're right.", "quantities": [{"quantity": "Al 2p3/2 binding energy from the clean face's vacuum level, in eV", "methods_and_checks": ["Plane-wave PAW DFT in VASP 6.6.1, as the difference of total energies with and without a core hole, corrected on a surface for the hole's periodic images. Each functional takes the same structure, which r²SCAN+rVV10 in our DFT code relaxed, mostly from a learned potential's proposal. Each element's binding energies are tied to one measured line, so the functionals' agreement on their size shows little, and it's their changes between members that test them. The runs have a frozen core, and on our test molecules r²SCAN's 2p shifts of Al, Si, P and S were on average 6 to 7% larger than all-electron PySCF's, by up to 0.6 eV, and some metals' were off by as large a share or more. A small shift whose initial- and final-state parts nearly cancel can be off by a larger one. A member with unlike atoms of an element gives the sort that its note names. Unless the quantity names an element, that atom can be of another element from one member to the next, as the one that binds comes first. Outside metals each face has its own zero, its vacuum level, so a change of binding energy between faces includes that of their potentials, and spectra wouldn't show it as it stands. Members can differ in their site and coverage, and their own records have the known errors."], "members": [{"member": "bare monoclinic HfO₂(-111)", "note": "2p3/2 of Al in AlCl3, bonded to 3 Cl, and to O of the surface; its sort is unchecked against measurements", "r²SCAN": 79.94, "HSE06": 79.91, "PBEsol": 79.7}, {"member": "bare monoclinic HfO₂(001)", "note": "2p3/2 of Al in AlCl3, bonded to 3 Cl, and to 2 O of the surface; its sort is unchecked against measurements", "r²SCAN": 79.82, "HSE06": 79.78, "PBEsol": 79.57}], "agreement": {"margin": 0.1, "all methods": {"on_each_member's_sign": {"agree": 2, "disagree": 0}, "on_each_pair's_order": {"agree": 1, "disagree": 0}}, "HSE06 against r²SCAN": {"on_each_member's_sign": {"agree": 2, "disagree": 0}, "on_each_pair's_order": {"agree": 1, "disagree": 0}, "mean_difference": -0.035, "mean_absolute_difference_as_percent_of_the_mean_size": 0.0, "mean_absolute_difference_in_changes_between_members_as_percent_of_their_mean_size": 8.3}, "PBEsol against r²SCAN": {"on_each_member's_sign": {"agree": 2, "disagree": 0}, "on_each_pair's_order": {"agree": 1, "disagree": 0}, "mean_difference": -0.245, "mean_absolute_difference_as_percent_of_the_mean_size": 0.3, "mean_absolute_difference_in_changes_between_members_as_percent_of_their_mean_size": 8.3}}}, {"quantity": "shift from free AlCl3's Al bonded to 3 Cl, in eV", "methods_and_checks": ["Plane-wave PAW DFT in VASP 6.6.1, as the difference of total energies with and without a core hole, corrected on a surface for the hole's periodic images. Each functional takes the same structure, which r²SCAN+rVV10 in our DFT code relaxed, mostly from a learned potential's proposal. Each element's binding energies are tied to one measured line, so the functionals' agreement on their size shows little, and it's their changes between members that test them. The runs have a frozen core, and on our test molecules r²SCAN's 2p shifts of Al, Si, P and S were on average 6 to 7% larger than all-electron PySCF's, by up to 0.6 eV, and some metals' were off by as large a share or more. A small shift whose initial- and final-state parts nearly cancel can be off by a larger one. A member with unlike atoms of an element gives the sort that its note names. Unless the quantity names an element, that atom can be of another element from one member to the next, as the one that binds comes first. Outside metals each face has its own zero, its vacuum level, so a change of binding energy between faces includes that of their potentials, and spectra wouldn't show it as it stands. Members can differ in their site and coverage, and their own records have the known errors."], "members": [{"member": "bare monoclinic HfO₂(-111)", "note": "2p3/2 of Al in AlCl3, bonded to 3 Cl, and to O of the surface; counted from free AlCl3's Al bonded to 3 Cl; its sort is unchecked against measurements", "r²SCAN": -2.7, "HSE06": -2.73, "PBEsol": -2.7}, {"member": "bare monoclinic HfO₂(001)", "note": "2p3/2 of Al in AlCl3, bonded to 3 Cl, and to 2 O of the surface; counted from free AlCl3's Al bonded to 3 Cl; its sort is unchecked against measurements", "r²SCAN": -2.82, "HSE06": -2.86, "PBEsol": -2.84}], "agreement": {"margin": 0.1, "all methods": {"on_each_member's_sign": {"agree": 2, "disagree": 0}, "on_each_pair's_order": {"agree": 1, "disagree": 0}}, "HSE06 against r²SCAN": {"on_each_member's_sign": {"agree": 2, "disagree": 0}, "on_each_pair's_order": {"agree": 1, "disagree": 0}, "mean_difference": -0.035, "mean_absolute_difference_as_percent_of_the_mean_size": 1.3, "mean_absolute_difference_in_changes_between_members_as_percent_of_their_mean_size": 8.3}, "PBEsol against r²SCAN": {"on_each_member's_sign": {"agree": 2, "disagree": 0}, "on_each_pair's_order": {"agree": 1, "disagree": 0}, "mean_difference": -0.01, "mean_absolute_difference_as_percent_of_the_mean_size": 0.4, "mean_absolute_difference_in_changes_between_members_as_percent_of_their_mean_size": 16.7}}}, {"quantity": "Cl 2p3/2 binding energy from the clean face's vacuum level, in eV", "methods_and_checks": ["Plane-wave PAW DFT in VASP 6.6.1, as the difference of total energies with and without a core hole, corrected on a surface for the hole's periodic images. Each functional takes the same structure, which r²SCAN+rVV10 in our DFT code relaxed, mostly from a learned potential's proposal. Each element's binding energies are tied to one measured line, so the functionals' agreement on their size shows little, and it's their changes between members that test them. The runs have a frozen core, and on our test molecules r²SCAN's 2p shifts of Al, Si, P and S were on average 6 to 7% larger than all-electron PySCF's, by up to 0.6 eV, and some metals' were off by as large a share or more. A small shift whose initial- and final-state parts nearly cancel can be off by a larger one. A member with unlike atoms of an element gives the sort that its note names. Unless the quantity names an element, that atom can be of another element from one member to the next, as the one that binds comes first. Outside metals each face has its own zero, its vacuum level, so a change of binding energy between faces includes that of their potentials, and spectra wouldn't show it as it stands. Members can differ in their site and coverage, and their own records have the known errors."], "members": [{"member": "bare monoclinic HfO₂(-111)", "note": "2p3/2 of Cl in AlCl3, bonded to Al, and to Hf of the surface; its sort is unchecked against measurements", "r²SCAN": 204.55, "HSE06": 204.55, "PBEsol": 204.55}, {"member": "bare monoclinic HfO₂(001)", "note": "2p3/2 of Cl in AlCl3, bonded to Al, and to 2 Hf of the surface; the mean of 1 at 204.47 and 1 at 204.76 in r²SCAN; its sort is unchecked against measurements", "r²SCAN": 204.61, "HSE06": 204.63, "PBEsol": 204.65}], "agreement": {"margin": 0.1, "all methods": {"on_each_member's_sign": {"agree": 2, "disagree": 0}, "on_each_pair's_order": {"agree": 0, "disagree": 0, "too_close_to_tell": 1}}, "HSE06 against r²SCAN": {"on_each_member's_sign": {"agree": 2, "disagree": 0}, "on_each_pair's_order": {"agree": 0, "disagree": 0, "too_close_to_tell": 1}, "mean_difference": 0.01, "mean_absolute_difference_as_percent_of_the_mean_size": 0.0, "mean_absolute_difference_in_changes_between_members_as_percent_of_their_mean_size": null}, "PBEsol against r²SCAN": {"on_each_member's_sign": {"agree": 2, "disagree": 0}, "on_each_pair's_order": {"agree": 0, "disagree": 0, "too_close_to_tell": 1}, "mean_difference": 0.02, "mean_absolute_difference_as_percent_of_the_mean_size": 0.0, "mean_absolute_difference_in_changes_between_members_as_percent_of_their_mean_size": null}}}, {"quantity": "shift from free AlCl3's Cl bonded to Al, in eV", "methods_and_checks": ["Plane-wave PAW DFT in VASP 6.6.1, as the difference of total energies with and without a core hole, corrected on a surface for the hole's periodic images. Each functional takes the same structure, which r²SCAN+rVV10 in our DFT code relaxed, mostly from a learned potential's proposal. Each element's binding energies are tied to one measured line, so the functionals' agreement on their size shows little, and it's their changes between members that test them. The runs have a frozen core, and on our test molecules r²SCAN's 2p shifts of Al, Si, P and S were on average 6 to 7% larger than all-electron PySCF's, by up to 0.6 eV, and some metals' were off by as large a share or more. A small shift whose initial- and final-state parts nearly cancel can be off by a larger one. A member with unlike atoms of an element gives the sort that its note names. Unless the quantity names an element, that atom can be of another element from one member to the next, as the one that binds comes first. Outside metals each face has its own zero, its vacuum level, so a change of binding energy between faces includes that of their potentials, and spectra wouldn't show it as it stands. Members can differ in their site and coverage, and their own records have the known errors."], "members": [{"member": "bare monoclinic HfO₂(-111)", "note": "2p3/2 of Cl in AlCl3, bonded to Al, and to Hf of the surface; counted from free AlCl3's Cl bonded to Al; its sort is unchecked against measurements", "r²SCAN": -1.88, "HSE06": -1.88, "PBEsol": -1.89}, {"member": "bare monoclinic HfO₂(001)", "note": "2p3/2 of Cl in AlCl3, bonded to Al, and to 2 Hf of the surface; the mean of 1 at -1.96 and 1 at -1.67 in r²SCAN; counted from free AlCl3's Cl bonded to Al; its sort is unchecked against measurements", "r²SCAN": -1.82, "HSE06": -1.8, "PBEsol": -1.79}], "agreement": {"margin": 0.1, "all methods": {"on_each_member's_sign": {"agree": 2, "disagree": 0}, "on_each_pair's_order": {"agree": 0, "disagree": 0, "too_close_to_tell": 1}}, "HSE06 against r²SCAN": {"on_each_member's_sign": {"agree": 2, "disagree": 0}, "on_each_pair's_order": {"agree": 0, "disagree": 0, "too_close_to_tell": 1}, "mean_difference": 0.01, "mean_absolute_difference_as_percent_of_the_mean_size": 0.5, "mean_absolute_difference_in_changes_between_members_as_percent_of_their_mean_size": null}, "PBEsol against r²SCAN": {"on_each_member's_sign": {"agree": 2, "disagree": 0}, "on_each_pair's_order": {"agree": 0, "disagree": 0, "too_close_to_tell": 1}, "mean_difference": 0.01, "mean_absolute_difference_as_percent_of_the_mean_size": 1.1, "mean_absolute_difference_in_changes_between_members_as_percent_of_their_mean_size": null}}}, {"quantity": "shift from the substrate's own line, of a surface atom that the species has changed, in eV", "methods_and_checks": ["Plane-wave PAW DFT in VASP 6.6.1, as the difference of total energies with and without a core hole, corrected on a surface for the hole's periodic images. Each functional takes the same structure, which r²SCAN+rVV10 in our DFT code relaxed, mostly from a learned potential's proposal. Each element's binding energies are tied to one measured line, so the functionals' agreement on their size shows little, and it's their changes between members that test them. The runs have a frozen core, and on our test molecules r²SCAN's 2p shifts of Al, Si, P and S were on average 6 to 7% larger than all-electron PySCF's, by up to 0.6 eV, and some metals' were off by as large a share or more. A small shift whose initial- and final-state parts nearly cancel can be off by a larger one. A member with unlike atoms of an element gives the sort that its note names. Unless the quantity names an element, that atom can be of another element from one member to the next, as the one that binds comes first. Outside metals each face has its own zero, its vacuum level, so a change of binding energy between faces includes that of their potentials, and spectra wouldn't show it as it stands. Members can differ in their site and coverage, and their own records have the known errors."], "members": [{"member": "bare monoclinic HfO₂(-111)", "note": "4f7/2 of surface Hf bonded to 6 O, and to Cl of the species; its sort is unchecked against measurements", "r²SCAN": 0.2, "HSE06": 0.22, "PBEsol": 0.18}, {"member": "bare monoclinic HfO₂(001)", "note": "4f7/2 of surface Hf bonded to 5 O, and to Cl of the species; its sort is unchecked against measurements", "r²SCAN": 0.16, "HSE06": 0.18, "PBEsol": 0.15}], "agreement": {"margin": 0.1, "all methods": {"on_each_member's_sign": {"agree": 2, "disagree": 0}, "on_each_pair's_order": {"agree": 0, "disagree": 0, "too_close_to_tell": 1}}, "HSE06 against r²SCAN": {"on_each_member's_sign": {"agree": 2, "disagree": 0}, "on_each_pair's_order": {"agree": 0, "disagree": 0, "too_close_to_tell": 1}, "mean_difference": 0.02, "mean_absolute_difference_as_percent_of_the_mean_size": 11.1, "mean_absolute_difference_in_changes_between_members_as_percent_of_their_mean_size": null}, "PBEsol against r²SCAN": {"on_each_member's_sign": {"agree": 2, "disagree": 0}, "on_each_pair's_order": {"agree": 0, "disagree": 0, "too_close_to_tell": 1}, "mean_difference": -0.015, "mean_absolute_difference_as_percent_of_the_mean_size": 8.3, "mean_absolute_difference_in_changes_between_members_as_percent_of_their_mean_size": null}}}]}